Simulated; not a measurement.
{"formula": "LaP", "space_group": "Fm-3m", "property": "surface energy and work function", "of": {"face": "(1 0 0)", "termination": "LaP, with LaP at 3.02 Å beneath it as cut"}, "method": {"name": "r²SCAN+rVV10 on a slab", "program": "dft", "known_error": "In our r²SCAN tests, work functions were 0.2 eV too low on average and up to 0.7 (37 faces of 16 crystals), and five elements' mean surface energies within 21% of measurement; compounds' are untested."}, "notes": ["The surface stress is rough: in our test on one face of a metal, it went from 0.8 to 1.9 N/m with the mesh and the thickness.", "The cut breaks 10.9 La–P (3.03 Å) bonds per nm², for the two new faces together.", "The slab is bare and stoichiometric. A learned potential (PET-OMat) chose its cut and starting positions, from which r²SCAN+rVV10 relaxed it. A reconstruction may have been missed, and no other thickness was tried."], "caution": "The crystal's structure or ground state is in some doubt; see the notes after the results.", "structure": {"cell": {"a": 6.05}, "sites": [["La", "4a", 0, 0, 0], ["P", "4b", 0.5, 0.5, 0.5]], "relaxed_in": "r²SCAN+rVV10", "starting_structure": "a measured one from the Crystallography Open Database", "slab": {"atoms": 10, "thickness_A": 15.1, "surface_cell": {"a": 4.28, "b": 4.28, "gamma": 90.0}}}, "values": {"surface_energy_J_per_m2": 0.81, "work_function_eV": 3.84, "tensile_surface_stress_averaged_over_directions_N_per_m": 1.1, "outer_atoms_move_out_from_slab_middle_A": {"La": -0.08, "P": -0.05}}, "ground_state": {"method": "r²SCAN+rVV10", "program": "dft", "energy_above_hull_meV_per_atom": 0, "magnetic_order": "none"}, "notes_on_the_results": {"notes": ["The remaining notes are on the crystal's structure and ground state.", "The ground state's bands, in r²SCAN+rVV10, touch or overlap only slightly, and that functional can close a real gap."]}, "run_times": {"this_property": ["The learned potential PET-OMat, first guess at the structure, which DFT may not use (2 atoms): 6 s on 4 vCPUs (AMD EPYC).", "The learned potential PET-OMat, screening and relaxations of candidate slabs, 3 runs (at most 112 atoms): from 19 s (1 face) to 41 s (8 faces) on 16 vCPUs (Intel Xeon), summing to 80 s.", "r²SCAN+rVV10 relaxation in a fixed cell, 5 runs (cell with vacuum): from 10 s (10 atoms, 81 k-points, 4 steps) to 30 s (28 atoms, 30 k-points, 4 steps) on 16 vCPUs, summing to 1.7 min.", "r²SCAN+rVV10 single point, 5 runs: from 31 s (2 atoms, 3,627 k-points) to 66 s (4 atoms, 1,976 k-points) on 4 vCPUs, summing to 3.6 min.", "r²SCAN+rVV10 single point, 4 runs (cell with vacuum): from 14 s (14 atoms, 117 k-points) to 38 s (28 atoms, 63 k-points) on 16 vCPUs (AMD EPYC), summing to 95 s.", "r²SCAN+rVV10 single point with band energies, 3 runs (cell with vacuum): from 29 s (16 atoms, 104 k-points, bands at 26 k-points) to 38 s (28 atoms, 63 k-points, bands at 16 k-points) on 16 vCPUs (AMD EPYC), summing to 98 s.", "Together these used 1.9 vCPU-hours.", "These runs were for 5 cuts of its faces together."]}}